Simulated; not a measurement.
{"step": "Al(C2H5)3* → Al(C2H5)2* + C2H5*", "covered_by": "(MeCp)*, 5 in the cell, or 2.5 a nm²", "abbreviations": {"MeCp": "methylcyclopentadienyl, C6H7"}, "face": "Al₃Sc(111)", "about": "Part of a network of reactions for the thermal atomic layer deposition of Al3Sc on itself. The slab was cut from the crystal at rev-vdW-DF2's lattice (a = 4.094 Å), and is 7.3 Å thick, with its lowest 50% of atoms held and Al and Sc outermost. In rev-vdW-DF2 it had the lowest surface energy of 9 endings of 5 low-index faces that aren't polar, each in its smallest cell, at chemical potentials midway between those of the film's equilibria with its two neighbouring solids. In rev-vdW-DF2's tests of this slab with Cl, CO and an adatom, a finer k-mesh than the energies' moved an energy of adsorption by up to 0.03 eV (2.3%), a wider cell (where the site was the same) by 0.04 eV (2.8%), and more held layers by 0.11 eV (7.6%), where the percentages are of those energies' mean size.", "method": "Plane-wave PAW DFT in our DFT code. rev-vdW-DF2 made the structures and vibrations, from starts that learned potentials proposed, and r²SCAN+rVV10, optB88-vdW and RPBE are single points on those structures. optB88-vdW is close kin to rev-vdW-DF2, so their agreement shows little. RPBE has no dispersion, so it binds large fragments too weakly, to the slab and to each other. A star marks what is adsorbed. Energies are electronic, with no zero-point energy unless they say so. PET-MAD ran with D3 dispersion. The slab is Al84Sc28, with its lowest 56 atoms held, in a cell of 2.03 nm² by 27.5 Å, with a dipole correction. Its k-mesh is 2×2 shifted for structures and 2×2 shifted for energies, which are extrapolated from a Gaussian smearing of 0.2 eV. Each energy had a search for lower electronic states. rev-vdW-DF2's also tested for a magnet, and the other methods have spin only where it found one. In a bond or a structure the slab's atoms are marked (s) and the layer's (l), and z is from the slab's highest atom under the layer alone. Atoms count as bonded within 1.22 times the sum of their covalent radii plus 0.1 Å, and hollows of different stacking aren't told apart. Wavenumbers are with the slab held still, so by the reduced mass the stretch of a bond to one of its atoms is too low, by up to about half where that atom is much the lighter. The layer is held still too, so the stretch of a heavy atom's bond to one of its light atoms can be several times too low. The layer's copies are spectators, and whatever the equation names is added to them. Every structure has that same count, which stay whole on the slab but are arranged anew, and its energy is taken against the layer alone, as its own search arranged it, which needn't be the lowest way. What is added can squeeze the spectators into the rest of a small cell, which can cost more than on a wide face at this coverage. Only a metal atom that is added, bare or in a complex, may bond to spectators, and not if one of its ligands is their like. Any other bond to one counts as another species, and so as another step. Whether such a layer would form, or last at a process's temperature, isn't tested here. Each reactant and product is at its lowest found, in a cell of its own with the whole layer. But Al(C2H5)3* was sought by landing the free molecule, so a lower form may lie behind a barrier. A path may pass through such a form, and the values still count from the given one.", "the_layer_alone_in_rev-vdW-DF2": {"copies_by_their_bonds": {"C to 1 Sc (×5)": 5}, "it_rebuilds_the_face": "It moves atoms of the slab by up to about 1.3 Å."}, "search": "The learned potential PET-MAD began 18 scans and 40 guesses with the bonds half made, tried tops in 64 further arrangements of the spectators, and refined the lowest. DFT tried 2 of its lowest paths, and a lower one may exist. Moves between sites, of the spectators too, are taken to be faster than the step.", "known_errors": ["Against 15 barriers of small molecules on Ru, Rh, Ir and NiAl, derived from measurements (three are those of functionals that match molecular beams, one of them RPBE), the mean absolute error was 0.41 eV (46% of the mean size) in rev-vdW-DF2, 0.50 (55%) in r²SCAN+rVV10, 0.35 (39%) in optB88-vdW and 0.16 (18%) in RPBE. On average rev-vdW-DF2 put the 7 from the gas 0.56 eV (77%) too low, the 5 splittings on the surface 0.29 eV (31%) too low and the 3 recombinations 0.28 eV (22%) too high. In rev-vdW-DF2, 29 differences between them of over 0.2 eV (0.87 on average) were 58% off, and 86% had the right sign. So rev-vdW-DF2 missed our pass mark (0.2 eV and 25%, with differences under 50% off and 85% right in sign). RPBE met it. Trends between faces are barely tested. No measured case had a halogen, a precursor or a large ligand, or was on Mo or a silicide.", "In all 26 whole reactions that were checked against tabulated enthalpies (of metal halides, carbonyls and RuO₄), all four methods put the way from the gaseous precursor to the film too far uphill, by a mean 1.6 to 1.9 eV a molecule (47% to 57% of the mean size). Their spread doesn't show this error, and how it's shared among the steps is unknown.", "That check is of clean faces. Among spectators only two values were checked, water's binding among O on Ru and CO's barrier to burning among O on Rh (with 0.44 of a layer, against the measured 0.5), and the mean absolute error was 0.18 eV (20% of the mean size) in rev-vdW-DF2, 0.33 (37%) in r²SCAN+rVV10, 0.18 (21%) in optB88-vdW and 0.27 (30%) in RPBE. These are too few for a pass.", "A lower arrangement may exist. A fragment that is no step's reactant has seldom had such a start.", "Of 161 random states and tops on covered faces, a search twice as long from another seed found one lower by over 0.1 eV for 29 (18%), by 1.12 eV at most, and only a higher one for 25. It found one for 1 of the 2 that had none.", "In 14 random cases with no spin in the narrower cells, VASP's r²SCAN+rVV10 gave the saddles' heights over their two ends within 0.008 eV of this program's on average (1.0% of their mean size), and 0.04 eV at worst."], "outcome": "The top is a saddle that was converged on DFT's forces, with a negative curvature along its mode. DFT relaxations from its two sides gave the structures before and after it. Those could stop at 0.05 eV/Å, so either may be a shelf and no true minimum.", "top_above_the_reactants_eV": {"covered": {"rev-vdW-DF2": 1.07, "r²SCAN+rVV10": 1.0, "optB88-vdW": 1.19, "RPBE": 2.14, "range": "1.14 eV, 84% of their mean size (0.19 eV without RPBE)"}, "clean": {"rev-vdW-DF2": 0.18, "r²SCAN+rVV10": 0.13, "optB88-vdW": 0.21, "RPBE": 0.24}}, "top_above_the_free_molecule_eV": {"covered": {"rev-vdW-DF2": 0.21, "r²SCAN+rVV10": 0.1, "optB88-vdW": 0.12, "RPBE": 2.48, "range": "2.38 eV, 327% of their mean size (0.11 eV without RPBE)", "signs": "agree"}, "clean": {"rev-vdW-DF2": -1.25, "r²SCAN+rVV10": -1.34, "optB88-vdW": -1.27, "RPBE": 0.19}}, "rise_of_the_top_from_the_clean_face_eV": {"rev-vdW-DF2": 1.45, "r²SCAN+rVV10": 1.43, "optB88-vdW": 1.4, "RPBE": 2.29, "range": "0.89 eV, 54% of their mean size (0.05 eV without RPBE)", "signs": "agree"}, "rates": {"about": "By transition-state theory, at kT/h over the highest in free energy of the top and the two sides, with no tunnelling, diffusion or count of equivalent paths. Where two fragments meet, a constant is per site, and is to be multiplied by both coverages. The adsorbate's atoms vibrate harmonically on a rigid slab, with imaginary modes and those under 50 cm⁻¹ raised to that, which understates the entropy of what is loosely bound. They leave out the layer's own vibrations and the entropy of its arrangements. The products apart have no energy here, so no rise to them is counted.", "°C": [200, 300, 400], "forward": {"rev-vdW-DF2_zero_point_change_to_the_top_eV": 0.01, "rev-vdW-DF2_prefactor_over_the_top_at_300_°C_per_s": "4.3e+10", "log10_rate_constant_per_s": {"rev-vdW-DF2": [-0.9, 1.1, 2.5], "r²SCAN+rVV10": [-0.1, 1.7, 3.0], "optB88-vdW": [-2.2, 0.0, 1.6], "RPBE": [-12.3, -8.3, -5.5], "range": [12.2, 10.0, 8.5], "range_without_RPBE": [2.1, 1.7, 1.4]}}, "from_the_gas": {"about": "Of an ideal gas that is trapped at every collision, and then either leaves or takes this step, on 15 sites a nm². It assumes a free way to where the path begins, which may be a ready hole in the layer, so the real chance may be orders of magnitude lower.", "collisions_per_site_and_s_at_10_Pa": [7600.0, 6900.0, 6300.0], "log10_chance_per_collision_if_the_way_in_is_free": {"rev-vdW-DF2": [-10.8, -10.2, -9.8], "r²SCAN+rVV10": [-9.6, -9.2, -9.0], "optB88-vdW": [-9.9, -9.5, -9.1], "RPBE": [-35.0, -30.2, -26.8], "range": [25.4, 21.0, 17.8], "range_without_RPBE": [1.2, 1.0, 0.8]}}}, "in_rev-vdW-DF2": {"apart": {"Al(C2H5)3*": "it lies clear of the slab; Al to a spectator's C"}, "along_the_path": {"before": {"eV_against_the_top_on_the_structures_mesh": -0.27, "parting_Al1–C9_Å": 2.02, "bonded": "Al to 2 Al and 1 Sc; C to 1 Sc; H to 1 Sc"}, "top": {"eV_against_the_top_on_the_structures_mesh": 0.0, "parting_Al1–C9_Å": 2.5, "bonded": "Al to 2 Al and 1 Sc; C to 1 Al"}, "after": {"eV_against_the_top_on_the_structures_mesh": -0.34, "parting_Al1–C9_Å": 3.94, "bonded": "Al to 2 Al and 1 Sc; C to 1 Al and 1 Sc; C to 1 Sc; H to 1 Sc"}}, "at_the_top": {"bonds_to_the_slab_Å": {"Al1–Al(s)": [2.66, 2.87], "Al1–Sc(s)": [2.92], "C9–Al(s)": [2.14]}, "own_bonds_Å": {"Al1–C2": 2.0, "C2–C5": 1.54, "Al1–C9": 2.5, "C9–C12": 1.54, "Al1–C16": 2.02, "C16–C19": 1.54}, "bader_charge_e": -0.8, "bader_charges_e": {"Al1": 1.48, "C2": -0.65, "C5": 0.03, "C9": -0.67, "C12": 0.01, "C16": -0.67, "C19": 0.03}, "work_function_eV": {"the_layer_alone": 3.78, "with_it": 3.73}, "wavenumbers_cm-1": "71i 77 90 97 99 110 133 146 175 191 205 215 239 259 277 282 293 322 366 470 517 559 589 632 880 899 904 932 944 960 964 972 978 1161 1167 1177 1220 1238 1259 1332 1350 1352 1361 1369 1406 1413 1440 1448 1448 1451 1456 2742 2816 2829 2915 2916 2916 2929 2933 2963 2970 2974 2985 2986 3008 3021", "to_the_nearest_spectators_Å": ["H11–H(l) 1.97", "H22–H(l) 2.20", "H21–H(l) 2.28"], "structure_Å": "Al1 0.00 0.00 1.09; C2 0.85 0.98 2.61; H3 1.76 1.51 2.31; H4 0.11 1.77 2.84; C5 1.14 0.18 3.89; H6 1.94 -0.55 3.74; H7 1.46 0.83 4.72; H8 0.26 -0.38 4.25; C9 0.69 -2.39 1.38; H10 0.60 -1.63 2.19; H11 -0.20 -3.01 1.57; C12 1.98 -3.15 1.71; H13 2.87 -2.54 1.54; H14 2.00 -3.49 2.77; H15 2.06 -4.08 1.10; C16 -1.92 -0.38 1.59; H17 -1.94 -1.40 2.00; H18 -2.73 -0.39 0.82; C19 -2.35 0.61 2.69; H20 -1.73 0.50 3.59; H21 -3.40 0.47 3.01; H22 -2.25 1.66 2.37; Sc(s) -1.72 -0.23 -1.25; Al(s) 0.50 -2.14 -0.74; Al(s) 1.04 0.70 -1.25; H(l) -0.36 -4.96 1.31; H(l) -4.06 1.81 1.13; H(l) -5.06 -0.22 1.60"}}, "notes": ["Al(C2H5)3* is bound differently on the clean face (Al to 2 Al and 1 Sc; C to 1 Sc; H to 1 Sc), so the two faces' values are of unlike states.", "Some of the clean face's values are from a cell of another width.", "In RPBE the reactant lies above the free molecule at this structure, so barriers and rates from that state mean little there."], "doubts": ["The barrier to getting through the layer from the gas has no estimate here, and may be what limits this step."], "notes_on_the_results": {"doubts": ["Al(C2H5)3*, with the layer, moves an atom of the slab by about 1.21 Å, so it doesn't simply lie on the face as that was cut."]}, "run_times": ["a search for a fragment's layers with the learned potential PET-MAD (229 atoms): 9,139 s on 16 vCPUs (AMD EPYC).", "anneals by molecular dynamics, and relaxations with a learned potential, and not DFT (177 atoms): 82 s on one shared H100.", "relaxations with a learned potential, and not DFT (177 atoms): 2 s on one shared H100.", "rev-vdW-DF2 relaxation of a slab in our DFT code, 5 runs (177 atoms): 286 to 696 s each on 16 vCPUs (AMD EPYC).", "rev-vdW-DF2 single point on a slab in our DFT code, with a search for lower electronic states, 3 runs (177 to 199 atoms): 67 to 281 s each on 16 vCPUs (AMD EPYC, Intel Xeon).", "a search for a fragment's poses with the learned potential PET-MAD (134 atoms): 2,433 s on 16 vCPUs (Intel Xeon).", "a search for a step's saddles with the learned potential PET-MAD, 2 runs (134 to 199 atoms): 3,058 to 3,304 s each on 16 vCPUs (AMD EPYC, Intel Xeon).", "a search for a fragment's poses among spectators with the learned potential PET-MAD (199 atoms): 5,733 s on 16 vCPUs (AMD EPYC).", "rev-vdW-DF2 search for a saddle and its ends in our DFT code, with the learned potential PET-MAD choosing the steps (199 atoms): 1,687 s on 16 vCPUs (AMD EPYC).", "r²SCAN+rVV10 single point on a slab in our DFT code, with a search for lower electronic states, 2 runs (177 to 199 atoms): 192 to 202 s each on 16 vCPUs (AMD EPYC).", "optB88-vdW single point on a slab in our DFT code, with a search for lower electronic states, 2 runs (177 to 199 atoms): 61 to 93 s each on 16 vCPUs (AMD EPYC, Intel Xeon).", "RPBE single point on a slab in our DFT code, with a search for lower electronic states, 2 runs (177 to 199 atoms): 40 to 62 s each on 16 vCPUs (AMD EPYC).", "rev-vdW-DF2 force constants of an adsorbate by finite differences in our DFT code, 4 runs (199 atoms): 791 to 2,399 s each on 16 vCPUs (AMD EPYC, Intel Xeon)."]}